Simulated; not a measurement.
{"material": "amorphous Hf₆₉La₁₇Al₁₄ oxynitride with 27% N", "family": "amorphous high-κ oxides", "design": {"base": "Hf", "second": "La", "second_percent": 17, "third": "Al", "third_percent": 14, "fourth": null, "fourth_percent": 0, "nitrogen": 27}, "nominal_atomic_percent": {"Al": 5.33, "Hf": 26.28, "La": 6.47, "N": 16.72, "O": 45.2}, "method": "One cell of this glass, which learned potentials quenched from the melt and DFT then relaxed. One cell's values scatter about the glass's. Springs kept the hot anions from pairing. So fast a quench leaves more disorder than a real glass has, and the composition may really crystallise or unmix. VASP then calculated the cells in r²SCAN+rVV10 at one k-point, without spin. A cell counts as relaxed if no force is over 0.15 eV/Å. A learned potential proposes how the ions follow a strain or a field, and directions in which it slides are pinned. That can leave one cell's modulus a fifth too high. The moduli are Voigt's averages, an upper bound. Neighbours are counted within 1.32 times the cation's usual distance to its three nearest anions, and their means are over the cations. The mean bond length averages each kind of bond's median. The formation energy is from the elements' crystals and molecules, whose runs had their own cutoff and k-meshes, with no correction. The electrons' responses are plain r²SCAN's. The spectrum is of independent electrons on a finer mesh, with the empty bands raised by HSE06's shift. Tauc's line is fitted where α is 30,000 to 200,000 per cm, and no gap is given where it ends well below the cells' lowest transitions. The index is at 633 nm, from ε∞ in a finite field, with that spectrum's dispersion.", "check_against_measurements": {"summary": "Against measurements on dense films and bulk glasses of oxides and oxynitrides, this method's mean error, and its root-mean-square error in a change, were: density 1% low and 5% (45 cases); Young's modulus 18% low and 21% (29 cases); index 1% high and 3% (34 cases); dielectric constant κ 3% low and 37% (76 cases); Tauc gap 13% low and 23% (31 cases, and 1 with no value). Over amorphous materials of all sorts, they were 1% high and 2% for 50 bond lengths, and 1% high and 13% for 53 coordination numbers. No formation energy or thermal conductivity was compared.", "properties": {"density": {"bar": "met", "least_change_taken_as_resolved": "12%"}, "Young's modulus": {"bar": "missed, with an error in a change of 21% (23% among films), against a bar of 11% and 64% for predicting no change", "least_change_taken_as_resolved": "26%"}, "refractive index": {"bar": "missed, with an error in a change of 4.1% among films, against a bar of 3.5% and 19% for predicting no change", "least_change_taken_as_resolved": "7%"}, "dielectric constant κ": {"bar": "missed, with an error in a change of 37% (45% among films), against a bar of 15% and 90% for predicting no change", "least_change_taken_as_resolved": "57%"}, "Tauc gap": {"bar": "missed, with an error in a change of 23%, against a bar of 9% and 39% for predicting no change", "least_change_taken_as_resolved": "26%"}, "mean bond length": {"bar": "missed, with an error in a change of 2.7% among films, against a bar of 2% and 22% for predicting no change", "least_change_taken_as_resolved": "4%"}, "mean coordination number": {"bar": "missed, with an error in a change of 13% (15% among films), against a bar of 10% and 69% for predicting no change", "least_change_taken_as_resolved": "17%"}}}, "atoms_in_the_cell": {"Al": 5, "Hf": 27, "La": 6, "N": 17, "O": 45}, "density_g_per_cm3": 8.175, "youngs_modulus_gpa": 134.507, "mean_coordination": 5.895, "mean_bond_length_angstrom": 2.179, "formation_energy_ev_per_atom": -3.079, "static_dielectric_constant": 19.024, "refractive_index": 2.209, "tauc_gap_ev": 3.517, "bulk_modulus_gpa": 119.276, "shear_modulus_gpa": 51.258, "electronic_dielectric_constant": 4.653, "hse06_gap_between_levels_at_gamma_ev": 3.275, "failures": [], "structure_from_the_learned_potential": {"cubic_cell_side_angstrom": 11.132, "positions_angstrom": {"Al": [[0.651, 4.428, 8.991], [8.601, 4.902, 2.171], [10.376, 10.164, 5.865], [5.459, 5.952, 10.715], [9.391, 8.664, 7.81]], "Hf": [[2.63, 1.056, 9.684], [3.677, 9.683, 3.439], [5.724, 1.528, 10.548], [11.001, 6.091, 0.534], [3.989, 4.169, 5.154], [4.137, 0.887, 5.732], [8.518, 7.791, 2.219], [7.515, 10.182, 5.161], [3.021, 7.114, 9.468], [6.025, 0.194, 2.152], [6.871, 2.352, 7.012], [0.54, 7.587, 4.008], [0.511, 4.392, 3.484], [8.486, 4.039, 10.037], [8.372, 0.275, 9.934], [9.327, 4.713, 6.067], [0.443, 10.205, 2.407], [0.257, 9.467, 9.819], [3.126, 1.774, 2.53], [3.565, 3.814, 8.335], [1.276, 5.732, 6.308], [3.874, 7.7, 5.736], [5.766, 3.605, 1.811], [5.65, 9.255, 11.038], [8.415, 7.632, 10.226], [6.457, 6.999, 4.539], [1.918, 9.778, 7.033]], "La": [[9.092, 1.94, 3.692], [3.355, 6.693, 1.852], [0.122, 2.39, 0.582], [5.372, 9.934, 7.914], [0.933, 2.124, 6.646], [6.476, 6.529, 7.752]], "N": [[1.77, 2.923, 9.036], [4.488, 7.578, 10.821], [4.911, 1.768, 1.288], [9.355, 9.722, 9.378], [10.76, 5.934, 5.018], [10.183, 3.993, 2.161], [1.804, 7.679, 5.861], [5.006, 5.843, 5.699], [10.59, 4.529, 10.344], [8.893, 6.182, 0.838], [6.73, 8.713, 9.265], [5.102, 5.31, 1.191], [4.948, 2.889, 6.67], [4.909, 9.749, 1.8], [4.603, 7.782, 3.799], [3.595, 9.88, 5.64], [7.018, 0.112, 0.274]], "O": [[9.255, 2.047, 10.272], [7.468, 8.539, 0.745], [11.05, 9.135, 7.37], [7.958, 3.857, 8.127], [10.914, 9.429, 4.351], [1.855, 6.472, 11.029], [10.558, 7.652, 10.463], [0.607, 10.12, 0.461], [10.899, 4.458, 7.406], [2.173, 0.022, 2.896], [7.558, 3.535, 2.609], [8.085, 3.11, 5.626], [8.872, 7.075, 8.294], [4.485, 5.359, 9.256], [7.129, 5.875, 10.009], [0.857, 6.164, 2.437], [1.837, 5.692, 8.406], [10.54, 0.753, 2.285], [2.318, 1.422, 0.481], [6.236, 8.499, 6.033], [6.256, 0.44, 6.148], [1.986, 8.606, 2.895], [4.47, 3.407, 3.368], [7.796, 6.138, 3.207], [6.818, 3.242, 10.953], [1.711, 3.174, 2.424], [2.772, 2.048, 4.887], [4.318, 2.308, 9.363], [7.839, 6.011, 5.894], [0.999, 0.092, 9.007], [2.291, 5.244, 4.515], [10.426, 8.284, 2.269], [0.767, 11.101, 6.067], [9.169, 0.317, 5.524], [4.531, 10.872, 10.034], [10.744, 3.243, 4.987], [8.849, 9.145, 6.248], [6.981, 1.095, 8.712], [3.131, 0.452, 7.532], [4.198, 7.789, 7.783], [2.04, 8.803, 8.944], [7.478, 0.21, 3.501], [2.492, 4.024, 6.618], [4.617, 0.512, 3.74], [7.543, 8.662, 3.776]]}}, "structure_relaxed_by_dft": {"cubic_cell_side_angstrom": 11.107, "positions_angstrom": {"Al": [[0.654, 4.406, 8.984], [8.586, 4.882, 2.172], [10.351, 10.133, 5.855], [5.458, 5.923, 10.695], [9.36, 8.605, 7.772]], "Hf": [[2.648, 1.031, 9.651], [3.666, 9.668, 3.42], [5.715, 1.557, 10.511], [10.988, 6.089, 0.552], [3.965, 4.157, 5.135], [4.126, 0.89, 5.702], [8.498, 7.765, 2.2], [7.495, 10.147, 5.152], [3.033, 7.09, 9.45], [6.033, 0.209, 2.144], [6.85, 2.353, 6.976], [0.527, 7.578, 4.002], [0.509, 4.371, 3.496], [8.489, 4.049, 10.015], [8.348, 0.255, 9.887], [9.275, 4.719, 6.106], [0.432, 10.191, 2.395], [0.237, 9.45, 9.772], [3.12, 1.771, 2.5], [3.53, 3.827, 8.308], [1.257, 5.722, 6.312], [3.862, 7.679, 5.718], [5.773, 3.589, 1.819], [5.64, 9.23, 11.015], [8.412, 7.603, 10.196], [6.452, 6.986, 4.521], [1.917, 9.752, 7.035]], "La": [[9.084, 1.943, 3.718], [3.342, 6.652, 1.866], [0.134, 2.364, 0.584], [5.351, 9.934, 7.884], [0.909, 2.089, 6.664], [6.441, 6.515, 7.741]], "N": [[1.753, 2.89, 9.008], [4.492, 7.539, 10.811], [4.91, 1.768, 1.274], [9.313, 9.662, 9.335], [10.72, 5.927, 5.021], [10.165, 3.969, 2.166], [1.78, 7.682, 5.877], [4.989, 5.823, 5.704], [10.57, 4.516, 10.337], [8.862, 6.15, 0.822], [6.728, 8.709, 9.227], [5.099, 5.292, 1.203], [4.916, 2.875, 6.66], [4.923, 9.725, 1.801], [4.571, 7.745, 3.776], [3.615, 9.854, 5.622], [7.001, 0.115, 0.258]], "O": [[9.236, 2.034, 10.22], [7.471, 8.534, 0.725], [11.016, 9.125, 7.371], [7.969, 3.864, 8.088], [10.848, 9.412, 4.319], [1.844, 6.465, 11.01], [10.545, 7.643, 10.443], [0.505, 10.189, 0.43], [10.871, 4.495, 7.416], [2.164, 0.021, 2.877], [7.558, 3.511, 2.62], [8.042, 3.138, 5.592], [8.878, 7.007, 8.269], [4.502, 5.339, 9.24], [7.119, 5.859, 9.987], [0.835, 6.147, 2.446], [1.894, 5.625, 8.409], [10.529, 0.779, 2.323], [2.327, 1.403, 0.479], [6.208, 8.501, 6.001], [6.244, 0.449, 6.126], [1.97, 8.596, 2.886], [4.456, 3.393, 3.352], [7.781, 6.118, 3.199], [6.82, 3.249, 10.944], [1.722, 3.19, 2.405], [2.745, 2.044, 4.88], [4.295, 2.323, 9.343], [7.792, 6.012, 5.881], [1.008, 0.092, 8.93], [2.278, 5.26, 4.505], [10.406, 8.26, 2.232], [0.785, 11.046, 6.027], [9.146, 0.326, 5.576], [4.516, 10.851, 10.018], [10.727, 3.238, 5.015], [8.835, 9.09, 6.21], [6.959, 1.097, 8.679], [3.15, 0.436, 7.518], [4.197, 7.765, 7.772], [2.035, 8.77, 8.94], [7.475, 0.221, 3.511], [2.464, 4.004, 6.584], [4.607, 0.519, 3.716], [7.528, 8.646, 3.745]]}}, "run_times": ["melt and quench on the learned potential PET-MAD-S 1.6 (with VASP's single points, to correct its pressure), 6 runs (97 to 102 atoms): 6,391 to 7,101 s each on 4 vCPUs (AMD EPYC).", "r²SCAN+rVV10 relaxation in VASP, 6 runs (97 to 102 atoms): 610 to 4,724 s each on 16 vCPUs (AMD EPYC, Intel Xeon).", "r²SCAN response to a field in VASP, 4 runs (97 to 102 atoms): 1,255 to 3,319 s each on 16 vCPUs (AMD EPYC, Intel Xeon).", "r²SCAN+rVV10 force constants in VASP, 4 runs (97 to 102 atoms): 788 to 1,340 s each on 16 vCPUs (AMD EPYC, Intel Xeon).", "r²SCAN+rVV10 elastic constants in VASP, 6 runs (97 to 102 atoms): 1,219 to 5,715 s each on 16 vCPUs (AMD EPYC, Intel Xeon).", "HSE06 levels in VASP, 4 runs (97 to 102 atoms): 257 to 1,133 s each on 16 vCPUs (AMD EPYC).", "r²SCAN optical spectrum in VASP, 4 runs (97 to 102 atoms): 1,088 to 1,306 s each on 16 vCPUs (AMD EPYC)."]}